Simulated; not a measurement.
{"material": "amorphous Ge₇₅Nb₁₈Bi₇ oxide", "family": "optical oxide films and glasses", "design": {"base": "Ge", "second": "Bi", "second_percent": 7, "third": "Nb", "third_percent": 18, "fourth": null, "fourth_percent": 0}, "nominal_atomic_percent": {"Bi": 2.29, "Ge": 24.55, "Nb": 5.89, "O": 67.27}, "method": "One cell of this glass, which learned potentials quenched from the melt and DFT then relaxed. One cell's values scatter about the glass's. Springs kept the hot anions from pairing. So fast a quench leaves more disorder than a real glass has, and the composition may really crystallise or unmix. VASP then calculated the cells in r²SCAN+rVV10 at one k-point, without spin. A cell counts as relaxed if no force is over 0.15 eV/Å. A learned potential proposes how the ions follow a strain or a field, and directions in which it slides are pinned. That can leave one cell's modulus a fifth too high. The moduli are Voigt's averages, an upper bound. Neighbours are counted within 1.32 times the cation's usual distance to its three nearest anions, and their means are over the cations. The mean bond length averages each kind of bond's median. The formation energy is from the elements' crystals and molecules, whose runs had their own cutoff and k-meshes, with no correction. The electrons' responses are plain r²SCAN's. The spectrum is of independent electrons on a finer mesh, with the empty bands raised by HSE06's shift. Tauc's line is fitted where α is 30,000 to 200,000 per cm, and no gap is given where it ends well below the cells' lowest transitions. The index is at 633 nm, from ε∞ in a finite field, with that spectrum's dispersion.", "check_against_measurements": {"summary": "Against measurements on dense films and bulk glasses of oxides and oxynitrides, this method's mean error, and its root-mean-square error in a change, were: density 1% low and 5% (45 cases); Young's modulus 18% low and 21% (29 cases); index 1% high and 3% (34 cases); dielectric constant κ 3% low and 37% (76 cases); Tauc gap 13% low and 23% (31 cases, and 1 with no value). Over amorphous materials of all sorts, they were 1% high and 2% for 50 bond lengths, and 1% high and 13% for 53 coordination numbers. No formation energy or thermal conductivity was compared.", "properties": {"density": {"bar": "met", "least_change_taken_as_resolved": "12%"}, "Young's modulus": {"bar": "missed, with an error in a change of 21% (23% among films), against a bar of 11% and 64% for predicting no change", "least_change_taken_as_resolved": "26%"}, "refractive index": {"bar": "missed, with an error in a change of 4.1% among films, against a bar of 3.5% and 19% for predicting no change", "least_change_taken_as_resolved": "7%"}, "dielectric constant κ": {"bar": "missed, with an error in a change of 37% (45% among films), against a bar of 15% and 90% for predicting no change", "least_change_taken_as_resolved": "57%"}, "Tauc gap": {"bar": "missed, with an error in a change of 23%, against a bar of 9% and 39% for predicting no change", "least_change_taken_as_resolved": "26%"}, "mean bond length": {"bar": "missed, with an error in a change of 2.7% among films, against a bar of 2% and 22% for predicting no change", "least_change_taken_as_resolved": "4%"}, "mean coordination number": {"bar": "missed, with an error in a change of 13% (15% among films), against a bar of 10% and 69% for predicting no change", "least_change_taken_as_resolved": "17%"}}}, "atoms_in_the_cell": {"Bi": 2, "Ge": 25, "Nb": 6, "O": 68}, "density_g_per_cm3": 4.175, "youngs_modulus_gpa": 42.565, "mean_coordination": 4.424, "mean_bond_length_angstrom": 1.833, "formation_energy_ev_per_atom": -1.919, "static_dielectric_constant": 9.344, "refractive_index": 1.793, "tauc_gap_ev": 4.469, "bulk_modulus_gpa": 33.116, "shear_modulus_gpa": 16.552, "electronic_dielectric_constant": 3.113, "hse06_gap_between_levels_at_gamma_ev": 4.193, "failures": [], "structure_from_the_learned_potential": {"cubic_cell_side_angstrom": 11.763, "positions_angstrom": {"Bi": [[5.575, 0.065, 6.714], [2.91, 8.834, 9.263]], "Ge": [[5.482, 3.983, 8.505], [9.23, 11.189, 7.505], [8.268, 2.493, 8.095], [8.846, 8.091, 10.487], [4.942, 9.407, 3.134], [7.699, 4.248, 10.607], [7.423, 1.75, 0.783], [8.136, 10.819, 11.449], [10.722, 10.732, 4.879], [7.347, 6.571, 0.883], [1.937, 8.854, 2.918], [0.316, 2.021, 2.491], [5.326, 9.867, 10.626], [1.354, 1.112, 5.031], [6.243, 0.615, 3.482], [11.374, 7.589, 4.713], [9.341, 1.04, 3.195], [7.075, 8.81, 8.182], [1.173, 3.534, 6.926], [3.521, 5.768, 7.106], [4.894, 8.403, 5.988], [2.572, 0.888, 7.852], [9.237, 5.88, 3.26], [11.179, 4.622, 1.106], [0.224, 10.667, 9.345]], "Nb": [[11.527, 3.397, 9.774], [0.329, 7.377, 11.065], [11.277, 10.682, 0.99], [4.029, 7.345, 0.55], [9.909, 4.988, 6.491], [2.658, 4.849, 10.215]], "O": [[1.742, 1.545, 3.394], [6.481, 4.934, 9.572], [11.513, 8.866, 0.314], [10.635, 9.066, 5.34], [6.501, 2.637, 7.976], [1.49, 3.359, 10.58], [9.183, 3.158, 6.798], [0.06, 6.21, 0.784], [6.941, 3.239, 0.051], [4.02, 3.697, 9.425], [8.323, 5.583, 11.525], [4.255, 0.792, 8.187], [7.726, 6.401, 2.572], [1.811, 2.454, 8.159], [5.392, 8.203, 4.328], [0.749, 10.008, 2.341], [3.176, 6.153, 8.783], [6.112, 1.341, 1.878], [6.051, 10.0, 9.005], [5.013, 4.849, 7.054], [7.816, 0.746, 11.149], [6.161, 10.64, 3.217], [0.567, 11.326, 5.139], [10.625, 3.911, 11.37], [9.037, 5.907, 7.617], [11.549, 4.211, 7.826], [5.182, 1.005, 4.779], [10.118, 11.171, 3.266], [11.305, 6.253, 5.82], [3.335, 5.486, 0.001], [3.274, 9.876, 3.448], [11.731, 0.757, 1.361], [8.862, 9.865, 10.166], [4.442, 10.029, 6.405], [9.363, 10.684, 0.927], [2.693, 0.835, 6.09], [8.942, 1.744, 1.645], [4.876, 8.128, 10.72], [10.392, 7.195, 3.306], [0.915, 5.78, 10.017], [8.107, 8.074, 0.325], [9.644, 11.672, 5.883], [8.835, 3.382, 9.542], [2.263, 4.768, 6.386], [10.364, 7.312, 10.211], [10.711, 2.039, 3.64], [3.71, 10.466, 10.484], [1.252, 7.965, 4.258], [4.961, 8.703, 1.541], [5.644, 6.268, 0.79], [3.555, 7.286, 6.263], [2.64, 7.608, 1.881], [9.839, 4.629, 2.202], [6.482, 10.339, 0.06], [7.862, 1.01, 4.104], [8.129, 9.849, 7.243], [8.958, 5.212, 4.831], [11.679, 11.206, 10.959], [8.36, 0.744, 8.244], [2.343, 7.843, 11.087], [0.529, 2.572, 5.643], [7.684, 7.62, 9.282], [10.732, 10.69, 8.177], [1.687, 11.321, 8.584], [6.161, 7.845, 7.065], [0.644, 3.582, 1.802], [0.746, 8.981, 9.484], [11.136, 1.756, 9.461]]}}, "structure_relaxed_by_dft": {"cubic_cell_side_angstrom": 11.556, "positions_angstrom": {"Bi": [[5.214, 0.171, 6.577], [2.708, 8.765, 8.905]], "Ge": [[5.497, 3.864, 8.56], [9.188, 10.971, 6.991], [8.169, 2.39, 7.839], [8.563, 8.022, 10.146], [4.776, 9.296, 2.908], [7.976, 4.214, 10.496], [7.561, 1.781, 0.895], [7.97, 10.727, 11.102], [11.009, 10.298, 4.465], [7.136, 6.6, 0.772], [1.868, 8.613, 2.925], [0.398, 1.903, 2.55], [5.175, 9.738, 10.241], [1.583, 1.051, 5.075], [6.095, 0.641, 3.419], [11.334, 7.288, 4.673], [9.234, 0.887, 3.529], [6.955, 8.733, 7.756], [1.122, 3.525, 6.843], [3.452, 5.542, 6.995], [4.676, 8.257, 5.756], [2.567, 1.072, 8.068], [8.97, 5.931, 3.226], [10.787, 4.495, 1.15], [0.023, 10.633, 9.24]], "Nb": [[11.182, 3.252, 9.603], [0.303, 7.203, 10.878], [10.915, 10.435, 1.111], [3.898, 7.228, 0.381], [9.616, 4.92, 6.377], [2.54, 4.516, 10.131]], "O": [[1.891, 1.703, 3.488], [6.633, 4.782, 9.49], [0.025, 8.781, 0.512], [10.722, 8.804, 5.34], [6.414, 2.499, 7.9], [1.229, 3.204, 10.657], [8.95, 3.077, 6.458], [11.432, 6.088, 0.821], [7.239, 3.366, 0.276], [4.124, 3.548, 9.605], [8.319, 5.763, 11.267], [4.228, 0.864, 8.419], [7.567, 6.619, 2.461], [1.902, 2.738, 8.255], [4.962, 7.975, 4.055], [0.38, 9.592, 2.849], [2.898, 5.752, 8.64], [6.124, 1.376, 1.822], [5.866, 9.872, 8.586], [4.965, 4.67, 7.082], [7.968, 0.916, 10.955], [6.049, 10.442, 3.164], [0.94, 11.001, 5.085], [10.122, 3.787, 11.212], [8.924, 5.719, 7.708], [11.248, 4.107, 7.719], [4.896, 1.068, 4.569], [9.977, 10.852, 3.07], [11.2, 5.919, 5.733], [3.122, 5.345, 0.06], [3.111, 9.844, 3.16], [0.31, 0.523, 1.489], [8.61, 9.79, 9.762], [4.155, 9.858, 6.201], [9.031, 10.306, 0.881], [2.877, 0.957, 6.279], [8.971, 1.566, 1.887], [4.792, 7.98, 10.334], [10.317, 7.05, 3.252], [0.737, 5.585, 9.917], [7.619, 8.15, 0.077], [9.811, 11.413, 5.409], [8.897, 3.27, 9.239], [2.262, 4.59, 6.095], [10.158, 7.37, 10.077], [10.68, 1.864, 3.79], [3.524, 10.277, 10.189], [1.464, 7.525, 4.248], [4.867, 8.631, 1.3], [5.477, 6.11, 0.674], [3.431, 7.134, 6.314], [2.529, 7.511, 1.727], [9.472, 4.526, 2.298], [6.237, 10.515, 11.36], [7.649, 0.93, 4.262], [7.981, 9.725, 6.735], [8.576, 5.468, 4.853], [11.049, 11.057, 10.829], [8.311, 0.66, 7.854], [2.289, 7.643, 10.724], [0.526, 2.231, 5.883], [7.543, 7.518, 8.841], [10.583, 10.44, 7.845], [1.547, 11.307, 8.582], [6.101, 7.737, 6.618], [0.495, 3.472, 1.8], [0.633, 8.955, 9.401], [11.005, 1.585, 9.188]]}}, "run_times": ["melt and quench on the learned potential PET-MAD-S 1.6 (with VASP's single points, to correct its pressure), 6 runs (97 to 101 atoms): 6,207 to 7,832 s each on 4 vCPUs (AMD EPYC).", "r²SCAN+rVV10 relaxation in VASP, 6 runs (97 to 101 atoms): 1,053 to 3,603 s each on 16 vCPUs (AMD EPYC, Intel Xeon).", "r²SCAN response to a field in VASP, 4 runs (97 to 101 atoms): 2,639 to 4,240 s each on 16 vCPUs (AMD EPYC, Intel Xeon).", "r²SCAN+rVV10 force constants in VASP, 4 runs (97 to 101 atoms): 1,643 to 2,216 s each on 16 vCPUs (AMD EPYC, Intel Xeon).", "r²SCAN+rVV10 elastic constants in VASP, 6 runs (97 to 101 atoms): 2,026 to 3,135 s each on 16 vCPUs (AMD EPYC, Intel Xeon).", "HSE06 levels in VASP, 4 runs (97 to 101 atoms): 282 to 354 s each on 16 vCPUs (AMD EPYC, Intel Xeon).", "r²SCAN optical spectrum in VASP, 4 runs (97 to 101 atoms): 809 to 1,675 s each on 16 vCPUs (AMD EPYC, Intel Xeon).", "r²SCAN response to a field in VASP (again, by damped steps, as the Born charges had missed their sum rule) (98 atoms): 5,248 s on 16 vCPUs (AMD EPYC)."]}